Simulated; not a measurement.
{"formula": "LaAuGa", "space_group": "Imm2", "property": "surface energy and work function", "of": {"face": "(0 0 1)", "terminations": ["La, with La at 0.43 Å and 2 Au at 1.52 Å beneath it as cut", "2 Ga, with 2 Au at 1.33 Å beneath it as cut"]}, "method": {"name": "r²SCAN on a slab", "program": "dft", "known_error": "In our r²SCAN tests, work functions were 0.2 eV too low on average and up to 0.7 (37 faces of 16 crystals), and five elements' mean surface energies within 21% of measurement; compounds' are untested."}, "notes": ["The surface stress is rough: in our test on one face of a metal, it went from 0.8 to 1.9 N/m with the mesh and the thickness.", "The cut breaks 22.8 La–Ga (3.15 to 3.48 Å), 11.4 La–Au (3.21 to 3.35 Å) and 5.7 Au–Ga (2.72 Å) bonds per nm², for the two new faces together.", "The slab's two sides differ, so its energy and stress are their means, and any pair of numbers is in the order of the terminations.", "The slab is bare and stoichiometric. A learned potential (PET-OMat) chose its cut and starting positions, from which r²SCAN relaxed it, with its middle held. A reconstruction may have been missed, and no other thickness was tried.", "The values leave out spin–orbit coupling."], "values": {"mean_surface_energy_J_per_m2": 1.38, "work_function_eV": [2.54, 4.35], "mean_tensile_surface_stress_averaged_over_directions_N_per_m": 0.6, "outer_atoms_move_out_from_slab_middle_A": [{"La": -0.36}, {"Ga": -0.17}]}, "structure": {"cell": {"a": 4.646, "b": 7.535, "c": 7.958}, "sites": [["La", "2a", 0, 0, 0], ["La", "2b", 0, 0.5, 0.0544], ["Au", "4d", 0, 0.2263, 0.3631], ["Ga", "4d", 0, 0.3093, 0.6962]], "relaxed_in": "r²SCAN", "starting_structure": "a calculated one, made by putting other elements into a structure from the Materials Project or the Crystallography Open Database and relaxing it with the learned potential PET-OMat", "slab": {"atoms": 24, "thickness_A": 15.9, "surface_cell": {"a": 4.65, "b": 7.54, "gamma": 90.0}}}, "ground_state": {"method": "r²SCAN", "program": "dft", "energy_above_hull_meV_per_atom": 0, "magnetic_order": "none"}, "notes_on_the_results": {"notes": ["Another cut of this face gives 1.32 J/m², as the mean of its two sides."]}, "run_times": {"this_property": ["The learned potential PET-OMat, first guess at the structure, which DFT may not use (6 atoms): 9 s on 4 vCPUs (AMD EPYC).", "The learned potential PET-OMat, screening and relaxations of candidate slabs, 3 runs (at most 112 atoms): from 53 s (1 face) to 3.0 min (12 faces) on 16 vCPUs (AMD EPYC), summing to 4.8 min.", "r²SCAN relaxation in a fixed cell, 5 runs (cell with vacuum): from 55 s (24 atoms, 49 k-points, 5 steps) to 6.9 min (48 atoms, 20 k-points, 10 steps) on 16 vCPUs, summing to 14 min.", "r²SCAN single point, 10 runs: from 25 s (6 atoms, 12×12×12 k-mesh) to 7.6 min (48 atoms, 48 k-points, cell with vacuum) on 16 vCPUs, summing to 19 min.", "Together these used 10 vCPU-hours.", "These runs were for 5 cuts of its faces together."]}}